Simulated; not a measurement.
{"material": "Lu2Ni12P7", "space_group": "P-6 (174)", "method": "Plane-wave PAW DFT in our DFT code, on a perfect, fully ordered crystal, which may really be disordered, or stable only at another pressure or temperature. The main method, r²SCAN, relaxed it at 0 K within its space group, and searched its primitive cell for a lower electronic or magnetic state. Its Fermi surface is in r²SCAN, PBEsol, LAK (the meta-GGA of Lebeda, Aschebrock and Kümmel), HSE06 and r²SCAN with spin–orbit coupling, all from that structure and any moments, with no further search. Spin–orbit coupling is left out unless it's named. The interpolated bands were cut into sheets at a row of energies, for a thermal mean at 295 K, and Chambers's formula was summed over the electrons' semiclassical orbits on them, without magnetic breakdown. Except in any section on phonons, the scattering isn't calculated. Every state is assumed to have either the same mean free path λ or the same relaxation time, whose size then cancels from the weak-field Hall coefficient. In r²SCAN with spin–orbit coupling the sheets are the program's coarser ones, since the run with the usual ones failed. The Hall tensors for assumed scattering in r²SCAN with spin–orbit coupling, at 295 K, and any bands' parts of them, come instead from further runs, in which our own code summed the weak-field limit of Chambers's formula over the sheets' triangles, with no orbits. Those sheets were cut at the usual accuracy.", "definitions": "The Hall tensor R is that of E = (R B) × J, and is negative for electrons. Its mean is a third of its trace. The Hall density is 1/|eR|, from that mean, and counts the carriers only for a single round pocket. ρλ is the resistivity times an equal path, and its mean is that of the mean conductivity. The Hall mobility is the size of the mean R over the mean resistivity, so in an anisotropic metal it mixes directions. It's left out where the anisotropy is extreme, or puts it above the mobility for every choice of axes. The ballistic conductance is per area of the named plane. x lies along a, y in the plane of a and b, and z at right angles to both.", "tests": "Our tests, as shares of a Hall tensor's largest component (or of 0.5e-10 m³/C, if that is more), for assumed scattering: in the main method, finer meshes and sheets moved about 4,000 metals' tensors at 0 K by a median 0.3%, about one in 100 by over 10%, and the worst by 56%. Our own sum over the triangles stands in for the orbits where the usual sheets failed, where ρλ differs over tenfold between directions, or where the tensors at 0 and 295 K lie very far apart. In PBEsol, VASP with BoltzTraP2 repeated 131 cells of up to 8 atoms within a median 2.5% for equal paths and 5% for equal times, though a tenth were over about 20% off, and the worst 73%. The finer settings moved the mean transverse magnetoresistance at 100 T nm by a median 0.3% of itself and up to 20%, where it's over 0.001%. HSE06's k-mesh is twice as coarse as the others', and neither it nor the phonons' meshes were tested.", "lab_check": "Our Hall coefficients missed their lab check, which was fixed beforehand for equal paths. In 15 nonmagnetic compounds at room temperature, two of them silicides and none an aluminide, the main method's differed from the measured ones by a median 59%, with one sign wrong, and 5 of 14 elements' signs were wrong too. For equal times the compounds' differed by 57%, with no sign wrong. With the phonons' own scattering they differed by 39%, with no sign wrong, in the 14 that gave a value. Most of the measurements are of films or were read off figures, and three doubtful ones were left out. Other studies of three of our worst misses, which we looked for only afterwards, differ from those used by up to tenfold and lie nearer to ours, so these figures may overstate our errors up to twofold.", "series": ["Crystals in P-6 with 3+3+3+3 Ni, 1+3+3 P and 1+1 X in the primitive cell: Hall coefficients"], "doubts": ["Some of these results are doubtful; see the notes after them."], "with_the_phonons'_scattering": "Its phonons weren't calculated, so its stability is unchecked too.", "Hall_coefficient_at_295_K_for_assumed_scattering_1e-10_m3_C": {"r²SCAN": {"equal_mean_free_paths": {"field along a": -0.508, "field along c": 10.1, "mean": 3.04}, "equal_relaxation_times": {"field along a": 0.196, "field along c": 4.28, "mean": 1.56}}, "PBEsol": {"equal_mean_free_paths": {"field along a": -0.949, "field along c": 7.24, "mean": 1.78}, "equal_relaxation_times": {"field along a": 0.448, "field along c": 2.69, "mean": 1.19}}, "LAK": {"equal_mean_free_paths": {"field along a": 0.142, "field along c": 12.7, "mean": 4.34}, "equal_relaxation_times": {"field along a": 0.977, "field along c": 9.94, "mean": 3.97}}, "HSE06": {"equal_mean_free_paths": {"field along a": 2.65, "field along c": 5.25, "mean": 3.52}, "equal_relaxation_times": {"field along a": 1.82, "field along c": -1.87, "mean": 0.592}}, "r²SCAN with spin–orbit coupling": {"equal_mean_free_paths": {"field along a": -0.551, "field along c": 11.9, "mean": 3.6}, "equal_relaxation_times": {"field along a": 0.297, "field along c": 6.56, "mean": 2.38}}}, "its_mean_for_equal_paths": {"sign": "All 5 methods with a value have it positive, though they share that assumption.", "range_across_methods_1e-10_m3_C": 2.56, "as_percent_of_their_mean_size": 79.0}, "from_that_mean": {"r²SCAN": {"sign": "as of holes", "Hall_density_1e22_per_cm3": 2.05, "Hall_density_per_atom": 0.246, "Hall_mobility_for_each_nm_of_path_cm2_V_s": 1.08}, "PBEsol": {"sign": "as of holes", "Hall_density_1e22_per_cm3": 3.51, "Hall_density_per_atom": 0.42, "Hall_mobility_for_each_nm_of_path_cm2_V_s": 0.618}, "LAK": {"sign": "as of holes", "Hall_density_1e22_per_cm3": 1.44, "Hall_density_per_atom": 0.172, "Hall_mobility_for_each_nm_of_path_cm2_V_s": 1.54}, "HSE06": {"sign": "as of holes", "Hall_density_1e22_per_cm3": 1.78, "Hall_density_per_atom": 0.213, "Hall_mobility_for_each_nm_of_path_cm2_V_s": 1.36}, "r²SCAN with spin–orbit coupling": {"sign": "as of holes", "Hall_density_1e22_per_cm3": 1.73, "Hall_density_per_atom": 0.207, "Hall_mobility_for_each_nm_of_path_cm2_V_s": 1.27}}, "by_band_in_r²SCAN_for_equal_paths": {"about": "The bands near the Fermi level, upwards in energy, but for those with next to no part. Two that a screw axis sticks together on a face of the zone count as one.", "bands": [{"percent_of_the_conductivity": 2.1, "part_of_the_mean_Hall_coefficient_1e-10_m3_C": 1.48}, {"percent_of_the_conductivity": 5.6, "part_of_the_mean_Hall_coefficient_1e-10_m3_C": 4.7}, {"percent_of_the_conductivity": 22.6, "part_of_the_mean_Hall_coefficient_1e-10_m3_C": -0.188}, {"percent_of_the_conductivity": 26.0, "part_of_the_mean_Hall_coefficient_1e-10_m3_C": 1.69}, {"percent_of_the_conductivity": 43.0, "part_of_the_mean_Hall_coefficient_1e-10_m3_C": -3.65}, {"percent_of_the_conductivity": 0.6, "part_of_the_mean_Hall_coefficient_1e-10_m3_C": -0.989}]}, "magnetoresistance": {"about": "The rise of the resistivity in a field, in % and to no finer than 0.001, for equal paths. It depends only on the field times the path. A mean is over fields and currents along x, y and z. These values have no lab check.", "transverse_mean": {"r²SCAN": {"100 T nm": 2.5, "1000 T nm": 80.0}, "PBEsol": {"100 T nm": 2.5, "1000 T nm": 79.0}, "LAK": {"100 T nm": 2.4, "1000 T nm": 81.0}, "HSE06": {"100 T nm": 1.9, "1000 T nm": 71.0}, "r²SCAN with spin–orbit coupling": {"100 T nm": 2.5, "1000 T nm": 79.0}}, "longitudinal_mean": {"r²SCAN": {"100 T nm": 1.2, "1000 T nm": 24.0}, "PBEsol": {"100 T nm": 1.2, "1000 T nm": 25.0}, "LAK": {"100 T nm": 1.2, "1000 T nm": 23.0}, "HSE06": {"100 T nm": 0.97, "1000 T nm": 21.0}, "r²SCAN with spin–orbit coupling": {"100 T nm": 1.3, "1000 T nm": 25.0}}, "in_r²SCAN_at_100_T_nm": {"field along x": {"current along x": 1.7, "current along y": 4.6, "current along z": 1.0}, "field along y": {"current along x": 4.5, "current along y": 1.7, "current along z": 1.0}, "field along z": {"current along x": 1.8, "current along y": 1.8, "current along z": 0.19}}}, "Fermi_surface": {"r²SCAN": {"rho_lambda_1e-16_ohm_m2": {"along a": 60.3, "along c": 13.7, "mean": 28.3}, "mean_speed_1e5_m_s": 2.09, "ballistic_conductance_1e15_S_m2": {"(0001)": 0.419, "(10-10)": 0.164, "(11-20)": 0.165, "(10-11)": 0.387}}, "PBEsol": {"rho_lambda_1e-16_ohm_m2": {"along a": 61.7, "along c": 13.9, "mean": 28.8}, "mean_speed_1e5_m_s": 1.93, "ballistic_conductance_1e15_S_m2": {"(0001)": 0.413, "(10-10)": 0.162, "(11-20)": 0.163, "(10-11)": 0.381}}, "LAK": {"rho_lambda_1e-16_ohm_m2": {"along a": 60.9, "along c": 13.6, "mean": 28.1}, "mean_speed_1e5_m_s": 2.15, "ballistic_conductance_1e15_S_m2": {"(0001)": 0.422, "(10-10)": 0.162, "(11-20)": 0.164, "(10-11)": 0.389}}, "HSE06": {"rho_lambda_1e-16_ohm_m2": {"along a": 53.9, "along c": 12.6, "mean": 25.8}, "mean_speed_1e5_m_s": 3.43, "ballistic_conductance_1e15_S_m2": {"(0001)": 0.45, "(10-10)": 0.177, "(11-20)": 0.179, "(10-11)": 0.419}}, "r²SCAN with spin–orbit coupling": {"rho_lambda_1e-16_ohm_m2": {"along a": 60.4, "along c": 13.8, "mean": 28.5}, "mean_speed_1e5_m_s": 2.08, "ballistic_conductance_1e15_S_m2": {"(0001)": 0.415, "(10-10)": 0.162, "(11-20)": 0.163, "(10-11)": 0.383}}}, "at_0_K": {"Hall_coefficient_1e-10_m3_C": {"r²SCAN": {"equal_mean_free_paths": {"field along a": -0.178, "field along c": 23.6, "mean": 7.75}, "equal_relaxation_times": {"field along a": -2.19, "field along c": 6.41, "mean": 0.673}}}, "largest_change_of_a_component_with_finer_meshes_and_sheets_in_r²SCAN": {"equal_mean_free_paths": {"1e-10_m3_C": 0.12, "percent_of_the_largest_component": 0.5}, "equal_relaxation_times": {"1e-10_m3_C": 0.14, "percent_of_the_largest_component": 2.2}}}, "copper_calculated_likewise": {"Hall_coefficient_at_295_K_1e-10_m3_C": {"with_the_phonons'_scattering": {"r²SCAN": -0.399, "PBEsol": -0.389, "RPBE": -0.477}, "equal_mean_free_paths": {"r²SCAN": -0.357, "PBEsol": -0.358, "LAK": -0.35, "HSE06": -0.375}, "equal_relaxation_times": {"r²SCAN": -0.452, "PBEsol": -0.453, "LAK": -0.444, "HSE06": -0.472}}, "transverse_magnetoresistance_at_100_T_nm_percent": {"r²SCAN": 0.027, "PBEsol": 0.027, "LAK": 0.027, "HSE06": 0.028}}, "structure_in_r²SCAN": {"conventional_cell": {"lengths_A": [8.952, 8.952, 3.6244], "angles_deg": [90.0, 90.0, 120.0]}, "primitive_vectors_A": [[8.952, 0.0, 0.0], [-4.476, 7.7526, 0.0], [0.0, 0.0, 3.6244]], "fractional_sites": [["Lu", 0.0, 0.0, 0.0], ["Lu", 0.3333, 0.6667, 0.5], ["Ni", 0.101, 0.3953, 0.0], ["Ni", 0.6047, 0.7058, 0.0], ["Ni", 0.2942, 0.899, 0.0], ["Ni", 0.3916, 0.2116, 0.0], ["Ni", 0.7884, 0.18, 0.0], ["Ni", 0.82, 0.6084, 0.0], ["Ni", 0.0489, 0.7658, 0.5], ["Ni", 0.2342, 0.2831, 0.5], ["Ni", 0.7169, 0.9511, 0.5], ["Ni", 0.5439, 0.1171, 0.5], ["Ni", 0.8829, 0.4268, 0.5], ["Ni", 0.5732, 0.4561, 0.5], ["P", 0.6667, 0.3333, 0.0], ["P", 0.0762, 0.6281, 0.0], ["P", 0.3719, 0.4481, 0.0], ["P", 0.5519, 0.9238, 0.0], ["P", 0.2596, 0.0395, 0.5], ["P", 0.9605, 0.2202, 0.5], ["P", 0.7798, 0.7404, 0.5]]}, "notes_on_the_results": {"doubts": ["In HSE06 the program warned of a possible lower state, with a gap or unpaired spins, though true metals can get that warning too. None was searched for.", "For a field along at least one axis, the Hall coefficient's sign depends on the scattering.", "In r²SCAN its bands' parts of the mean Hall coefficient for equal paths nearly cancel, so unequal scattering could change even its sign.", "In r²SCAN its ρλ differs 4.4-fold between directions, so a polycrystal's Hall coefficient can lie far from this mean."]}, "run_times": ["r²SCAN relaxation of the crystal, with a search for lower electronic states, in our DFT code (21 atoms): 733 s on 32 vCPUs (AMD EPYC 9755).", "r²SCAN Fermi sheets at 295 K, with their orbits in a magnetic field, in our DFT code (21 atoms): 455 s on 16 vCPUs (Intel Xeon).", "r²SCAN Fermi sheets at 0 K, with their orbits in a magnetic field, in our DFT code, 2 runs (21 atoms): 130 to 243 s each on 16 vCPUs (Intel Xeon).", "PBEsol Fermi sheets at 295 K, with their orbits in a magnetic field, in our DFT code (21 atoms): 269 s on 16 vCPUs (Intel Xeon).", "LAK Fermi sheets at 295 K, with their orbits in a magnetic field, in our DFT code (21 atoms): 231 s on 16 vCPUs (AMD EPYC).", "HSE06 Fermi sheets at 295 K, with their orbits in a magnetic field, in our DFT code (21 atoms): 906 s on 16 vCPUs (Intel Xeon).", "r²SCAN with spin–orbit coupling Fermi sheets at 295 K, with their orbits in a magnetic field, in our DFT code, in which at least one calculation stopped for want of memory: 561 s on 16 vCPUs (AMD EPYC).", "r²SCAN with spin–orbit coupling Fermi sheets at 295 K, with their orbits in a magnetic field, in our DFT code (21 atoms): 270 s on 16 vCPUs (AMD EPYC).", "r²SCAN with spin–orbit coupling Fermi sheets at 295 K, for the sum over their triangles, in our DFT code, in which at least one calculation stopped for want of memory (21 atoms): 1,525 s on 16 vCPUs (Intel Xeon).", "r²SCAN with spin–orbit coupling Fermi sheets at 295 K, for the sum over their triangles, in our DFT code (21 atoms): 888 s on 32 vCPUs (AMD EPYC)."]}